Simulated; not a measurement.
{"property": "adsorption energy", "adsorbate": "Zr(NEtMe)4", "adsorbate_name": "tetrakis(ethylmethylamido)zirconium", "adsorbate_formula": "C12H32N4Zr", "surface": "bare Cu₂O(111)", "series": ["Adsorption of compounds of Zr on bare Cu₂O(111), changing the ligands", "Adsorption of Zr(NEtMe)4 on bare oxides, changing the oxide"], "definition": "The energy of the slab with one adsorbate, less those of the relaxed clean slab and the free adsorbate, so that a negative one means binding. It has no zero-point, thermal or spin–orbit term.", "method": "Plane-wave PAW DFT, with a dipole correction and Gaussian smearing of 0.01 eV, extrapolated to none. r²SCAN+rVV10 relaxed the slabs at a cutoff of 570 eV with the Γ point. rev-vdW-DF2, RPBE-D3, HSE06-D3 and ωB97M-V are self-consistent single points on those structures, at 510 eV (570 for ωB97M-V). D3 is the dftd3 library's, with zero damping for RPBE and Becke–Johnson damping for HSE06. The free adsorbate is in a box, at Γ, relaxed from a conformer that the learned potential OrbMol chose. The DFT code's cutoffs are the middle of a smooth edge, and its single points have its search for lower electronic states. The slab's runs have no spin, and that with the adsorbate was tested for a magnetic state.", "slab": "The slab was cut from the bulk crystal, with 4 trilayers, of which the lowest 2 are held. Its back is bare and relaxed. Its cell has 32 O and 64 Cu, and one adsorbate on one side, which is 0.81 per nm².", "search": "The learned potential PET-MAD with D3 and another learned potential proposed poses from 240 starts and 48 further moves. DFT took a few steps in 11 trials, and went on to relax 5. The search was for the whole molecule, and didn't look for its reactions, whose products may lie much lower. DFT also started from the structure that was found for Hf(NEtMe)4 on the same slab, with its metal replaced. Starts were put in contact, so a barrier may lie between the gas and a structure here.", "known_errors": "Against 25 measured energies of small molecules on bare MgO, TiO₂ and ZnO, r²SCAN+rVV10 passed our check. It missed them by 0.12 eV on average (20% of their mean), always binding too strongly, and changes between like cases by 0.08 eV (23%). The other methods' errors in the energies were 9% in rev-vdW-DF2, 17% in RPBE-D3, 24% in HSE06-D3 and 19% in ωB97M-V. None of those adsorbates had Zr, so this case counts as unchecked. In 76 adsorptions of molecules on silicon and, less often, its oxide and nitride, mostly weak ones, the mean differences from our values corrected to CCSD(T) were 8% (0.05 eV) for r²SCAN+rVV10, 10% for rev-vdW-DF2, 12% for ωB97M-V, 15% for RPBE-D3 and 17% for HSE06-D3. In 70 random cases, two searches that were at least as thorough as this one differed by over 0.05 eV in five (by up to 1.2 eV, or about 50%), and in a sixth only one of them found a minimum with the molecule whole. So a lower structure is missed in a few per cent or more. In 25 cases, 1.3 to 2 times the area moved the energy by 0.02 eV on average (1%), and 0.19 at most. In 27 cases on nine crystalline faces, a slab half as thick again moved it by 0.01 eV on average (1%) and 0.08 at most, but on rutile TiO₂(110) the thickness moved it by up to 0.3 eV (12%).", "notes": ["This is the stoichiometric face, whose singly bonded Cu have sunk sideways, 1.6 Å from their sites, and move easily. A face without them may be more stable, and wasn't tried.", "Relaxed again without the adsorbate, the slab ended 0.11 eV below its first form in r²SCAN+rVV10, and the energies count from that lower one. The search was then made again on the lowered slab, and its counts are of that second one."], "adsorption_energy_eV": {"r²SCAN+rVV10": -3.9, "rev-vdW-DF2": -3.19, "RPBE-D3": -4.01, "HSE06-D3": -4.2, "ωB97M-V": -4.11}, "agreement": "The 5 functionals agree on the sign. They span 1.01 eV, or 26% of r²SCAN+rVV10's value.", "log10_of_the_desorption_rate_per_s": {"about": "Only an estimate, which takes the binding energy for the barrier. Its prefactor of 1e16 per second is assumed, and could be off by two or three powers of ten. Each 0.1 eV of error in the energy is about another, and r²SCAN+rVV10 mostly binds too strongly, so the true rate is probably higher, and may lie outside the range. A reaction may come first.", "150 °C": {"r²SCAN+rVV10": -30, "range_over_the_functionals": [-34, -22]}, "300 °C": {"r²SCAN+rVV10": -18, "range_over_the_functionals": [-21, -12]}}, "in_r²SCAN+rVV10": {"geometry": {"about": "A bond here is a distance within 0.4 Å of the sum of two covalent radii, or 0.3 Å with H.", "binding": "Its Zr is bonded to 1 O of the surface; 2 of its N are each bonded to 1 Cu of the surface.", "bonds_to_the_surface": {"adsorbate Zr (which had bonds to 4 N) to surface O (which had bonds to 3 Cu)": {"ang": [2.15], "bond_index_ICOBI": [0.52]}, "adsorbate N (which had bonds to 2 C and 1 Zr) to surface Cu (which had bonds to 1 O)": {"ang": [1.94, 1.95], "bond_index_ICOBI": [0.41, 0.38]}}, "height_of_its_lowest_N_over_the_outermost_O_ang": 1.49, "its_most_changed_bonds_free_and_adsorbed_ang": {"Zr–N": [[2.072, 2.362], [2.063, 2.258], [2.076, 2.116], [2.054, 2.076]], "C–N": [[1.45, 1.487], [1.449, 1.486], [1.449, 1.48], [1.45, 1.478]], "C–H": [[1.098, 1.129], [1.103, 1.09], [1.102, 1.093], [1.101, 1.092]]}, "largest_move_in_the_slab_but_for_H_ang": {"Cu": 1.25}, "shortest_distance_to_its_periodic_images_ang": 2.73}, "parts_of_the_energy_eV": {"straining_the_slab": 1.31, "straining_the_adsorbate": 2.06, "between_its_periodic_images_without_the_slab": -0.05, "joining_the_two_in_those_shapes": -7.22}, "rVV10's_term_within_the_whole_eV": -1.31, "bader_charges_e": {"net_on_the_adsorbate's_atoms": 0.19, "at_its_closest_bonds_before_and_after": {"adsorbate Zr (which had bonds to 4 N)": [2.37, 2.41], "surface O (which had bonds to 3 Cu)": [-1.07, -1.21], "adsorbate N (which had bonds to 2 C and 1 Zr)": [-1.26, -1.16], "surface Cu (which had bonds to 1 O)": [0.33, 0.54]}}, "dipole_of_the_free_adsorbate_debye": 0.41, "shift_of_the_vacuum_level_on_adsorption_eV": -1.16, "other_relaxed_structures": [{"binding": "Its Zr is bonded to 1 O of the surface; 1 of its N is bonded to 1 Cu of the surface; 2 of its H are each bonded to 1 Cu of the surface.", "closest_bonds": ["adsorbate Zr (which had bonds to 4 N) to surface O (which had bonds to 3 Cu), 2.23 Å", "adsorbate N (which had bonds to 2 C and 1 Zr) to surface Cu (which had bonds to 1 O), 1.92 Å"], "energy_from_the_same_zero_eV": -3.36}], "structure": {"about": "In Å, from the slab's nearest atom, with z along the outward normal.", "cell_ang": [[11.965, 0.0, 0.0], [-5.982, 10.362, 0.0], [0.0, 0.0, 33.0]], "adsorbate": ["Zr -0.50 2.78 2.25", "C -3.74 5.96 2.70", "C -2.42 5.21 2.73", "N -2.41 3.94 1.96", "C -3.50 3.08 2.45", "H -4.06 6.13 1.67", "H -4.53 5.43 3.22", "H -3.62 6.94 3.17", "H -2.16 4.99 3.78", "H -1.63 5.85 2.33", "H -3.53 3.09 3.54", "H -4.48 3.38 2.07", "H -3.35 2.04 2.10", "C 1.10 6.59 2.97", "C 0.96 5.17 3.52", "N 1.07 4.12 2.51", "C 2.37 4.08 1.91", "H 0.35 6.79 2.20", "H 2.08 6.78 2.54", "H 0.95 7.32 3.78", "H 1.74 5.02 4.29", "H 0.00 5.07 4.03", "H 2.57 4.95 1.23", "H 2.51 3.18 1.31", "H 3.17 4.10 2.67", "C 0.27 3.35 6.48", "C 0.51 2.50 5.24", "N -0.63 2.40 4.33", "C -1.75 1.79 5.04", "H -0.45 2.89 7.17", "H -0.11 4.34 6.21", "H 1.21 3.48 7.03", "H 1.36 2.91 4.69", "H 0.81 1.49 5.57", "H -2.54 1.49 4.36", "H -2.19 2.47 5.77", "H -1.43 0.88 5.58", "C 2.19 0.66 2.63", "C 0.89 -0.11 2.70", "N -0.20 0.47 1.87", "C -1.44 -0.21 2.32", "H 2.96 0.13 3.19", "H 2.09 1.66 3.05", "H 2.54 0.75 1.60", "H 0.54 -0.13 3.75", "H 1.05 -1.16 2.40", "H -1.59 -0.08 3.39", "H -1.40 -1.29 2.12", "H -2.31 0.17 1.78"], "nearest_atoms_of_the_slab": ["Cu 0.00 0.00 0.00", "Cu -2.64 4.37 0.07", "Cu 3.58 5.26 -0.50", "O 0.03 2.78 0.17", "O -5.93 3.46 0.36", "Cu 1.56 2.08 -0.60", "Cu 3.46 -0.43 -0.29", "O 3.28 1.38 -0.66", "Cu -3.28 -0.58 -0.36", "O -3.01 -2.18 0.45", "Cu -4.17 7.73 -0.25", "Cu -4.65 2.44 -0.43", "Cu 1.59 7.28 -0.25", "Cu 4.67 2.56 -0.37", "O -3.24 1.25 -0.65", "Cu -1.49 -2.82 -0.24", "O -2.67 8.34 0.55", "Cu -5.94 5.14 -0.25", "O 0.07 6.33 -0.65", "Cu -1.33 7.38 -0.14", "O -5.79 6.93 -0.64", "Cu -1.56 2.05 -0.52", "Cu 0.01 4.52 -0.43", "O 2.84 4.80 -2.19", "Cu 0.12 9.26 -0.64", "O -2.92 4.89 -1.72", "O 0.06 -0.37 -1.84"]}}, "orbital_levels_from_the_vacuum_eV": {"about": "A thin slab's edges differ from a thick crystal's, and may be those of either face. An empty level within 1.2 eV of the vacuum is left out.", "r²SCAN+rVV10": {"free_adsorbate": {"highest_filled": -4.65}, "clean_slab_on_the_mesh": {"highest_filled": -5.04, "lowest_empty": -4.18}, "with_the_adsorbate_on_the_mesh": {"highest_filled": -3.87, "lowest_empty": -2.92, "shares_of_those_on_the_adsorbate": [0.0, 0.01]}}, "HSE06": {"free_adsorbate": {"highest_filled": -5.28}, "clean_slab_on_the_mesh": {"highest_filled": -5.63, "lowest_empty": -3.61}, "with_the_adsorbate_on_the_mesh": {"highest_filled": -4.6, "lowest_empty": -2.48, "shares_of_those_on_the_adsorbate": [0.01, 0.01]}}}, "runs_below": "They are those on the slab with its adsorbate, and any that ran out of memory. The references' had like inputs, and are left out with their warnings. The first steps were stopped after six on purpose, which the DFT code can call a failure.", "run_times": ["relaxations with a learned potential, and not DFT, 2 runs (145 atoms): 63 to 89 s each on one shared H100.", "search for poses with the learned potential PET-MAD-S 1.6.0 and D3, 2 runs (145 atoms): 2,046 to 2,119 s each on 16 vCPUs (AMD EPYC).", "r²SCAN+rVV10 first steps from several poses in the DFT code, 6 runs (145 atoms): 356 to 940 s each on 8 vCPUs (AMD EPYC, Intel Xeon).", "r²SCAN+rVV10 relaxation, 9 runs (145 atoms): 220 to 1,137 s each on 8 vCPUs (AMD EPYC, Intel Xeon).", "run in the DFT code that needed more memory, 5 runs: 217 to 923 s each on 8 vCPUs (AMD EPYC, Intel Xeon).", "r²SCAN+rVV10 single point, 3 runs (145 atoms): 156 to 201 s each on 16 vCPUs (AMD EPYC).", "rev-vdW-DF2 and RPBE single points (145 atoms): 107 s on 8 vCPUs (AMD EPYC).", "HSE06 single point (145 atoms): 934 s on 8 vCPUs (AMD EPYC).", "ωB97M-V single point (145 atoms): 1,347 s on 16 vCPUs (AMD EPYC)."]}